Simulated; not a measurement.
{"formula": "MgNb4Ir5", "space_group": "P4/mmm", "property": "orbital make-up of the electronic states", "method": {"name": "r²SCAN, with Löwdin's projections of the states", "program": "our DFT code", "known_error": "In our tests on 61 crystals, our DFT code and VASP agreed within 0.05 eV on a centre and 1 point on a share nine times in ten, but another choice of orbitals often changes a share by 10 to 60% of itself, and typically moves a centre by 0.1 eV, or by 0.3 for an early metal's d and 0.7 for a metal's p."}, "notes": ["Our DFT code projects the states on free atoms' orbitals, made orthogonal by Löwdin's method, and our own script averages over energy, so counts and shares are approximate.", "A shell's centre is the mean energy of the middle 80% of its filled states, over all its element's atoms, and its marks are the means around their 10% and 90% points. Its count includes its share of the bonds, so a formally empty shell has one too.", "Energies are from the Fermi level, and states are counted down to −12 eV, or −17 for Nb 4d. A shell may have gaps between its marks, so its centre is a mean and needn't be a level. Weight in a distant band can pull a mark far out, and the centre too.", "Densities of states are of both spins, and are converged to about 5%, except beside narrow peaks and in dips. Those at the Fermi level are averaged over about 0.1 eV, so beside a steep edge they take in its tail.", "The rest of the states lies in shells that aren't named, such as most elements' outer s, or in no orbital, as between the atoms. Most metals' empty p shells aren't projected on, so their neighbours' counts and shares take in part of that weight.", "These states are calculated without spin–orbit coupling, which would split Ir 5d."], "structure": {"cell": {"a": 2.903, "c": 18.624}, "sites": [["Mg", "1a", 0, 0, 0], ["Nb", "2g", 0, 0, 0.1921], ["Nb", "2g", 0, 0, 0.3977], ["Ir", "1d", 0.5, 0.5, 0.5], ["Ir", "2h", 0.5, 0.5, 0.0968], ["Ir", "2h", 0.5, 0.5, 0.2951]], "relaxed_in": "r²SCAN", "starting_structure": "a calculated one from the Alexandria database"}, "values": {"filled_shells": {"Nb 4d": {"electrons_per_atom": 4.1, "centre_eV": -2.84, "lower_mark_eV": -5.4, "upper_mark_eV": -0.4}, "Ir 5d": {"electrons_per_atom": 8.0, "centre_eV": -3.13, "lower_mark_eV": -5.1, "upper_mark_eV": -1.1}}, "states_at_the_fermi_level_per_eV_per_atom": 0.75, "mean_states_per_eV_per_atom_in_ranges_from_the_fermi_level": {"−1.5 to 0 eV": 0.84, "−0.3 to 0 eV": 0.81, "0 to 0.3 eV": 0.73, "0 to 1.5 eV": 0.52}, "shares_at_the_fermi_level_percent": {"Nb 4d": 56, "Ir 5d": 30, "the rest": 15}, "states_at_the_fermi_level_per_eV_per_atom_of_its_element": {"Nb 4d": 1.05, "Ir 5d": 0.45}}, "ground_state": {"method": "r²SCAN", "program": "our DFT code", "energy_above_hull_meV_per_atom": 31, "magnetic_order": "none"}, "notes_on_the_results": {"notes": ["Within 1.5 eV of the Fermi level the density of states, per eV and atom and averaged over about 0.1 eV, is highest (0.97) at −0.60 eV. Within 1.5 eV of the Fermi level it is lowest (0.34) at +1.05 eV."]}, "run_times": {"this_property": ["Our DFT code, r²SCAN single point with density of states (10 atoms, 432 k-points, 2,116-point k-mesh for the density of states): 19 s on 16 vCPUs (AMD EPYC)."]}}